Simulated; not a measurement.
{"formula": "NaAgAs2O6", "space_group": "C2/c", "property": "spin–orbit splittings at the band edges", "method": {"name": "r²SCAN with spin–orbit coupling", "program": "dft", "known_error": "In our tests on 11 semiconductors with no atom heavier than tellurium, r²SCAN's split-off energies were typically 5% under the measured ones (in Carrier and Wei, arXiv:cond-mat/0403409), while its gaps are usually too narrow, and its spin splittings have had only one test against measurement (Sakano et al., arXiv:1205.3005)."}, "notes": ["The bands, and so the gap, were made self-consistent with spin–orbit coupling, with no atom moved.", "The crystal has an inversion, which with time reversal keeps every level twofold, so no band's spins are split.", "Coordinates of k are in the reciprocal axes of the conventional cell.", "The remaining notes are on the crystal's structure and ground state.", "r²SCAN puts Cu's and Ag's filled d levels too high, so such a compound's gap is typically 0.8 to 1.5 eV too narrow, and can close."], "structure": {"cell": {"a": 10.705, "b": 9.994, "c": 5.275, "beta": 104}, "sites": [["Na", "4e", 0, 0.1008, 0.25], ["Ag", "4e", 0, 0.7202, 0.25], ["As", "8f", 0.2139, 0.4101, 0.2528], ["O", "8f", 0.1286, 0.0808, 0.6677], ["O", "8f", 0.1388, 0.2685, 0.1598], ["O", "8f", 0.1475, 0.4692, 0.5089]], "relaxed_in": "r²SCAN", "starting_structure": "a calculated one from the Alexandria database"}, "values": {"r²SCAN_gap_without_the_coupling_eV": 1.71, "r²SCAN_gap_with_the_coupling_eV": 1.68, "valence_top_at": "zone-boundary point k = (1, 0, 0)", "conduction_bottom_at": "Γ", "valence_spin_splitting_meV": 0, "valence_spin_splitting_coefficient_α_eV_Å": 0, "conduction_spin_splitting_meV": 0, "conduction_spin_splitting_coefficient_α_eV_Å": 0}, "ground_state": {"method": "r²SCAN", "program": "dft", "energy_above_hull_meV_per_atom": 18, "magnetic_order": "none"}, "notes_on_the_results": {"notes": ["Without the coupling, neither edge is a threefold level that lies clear of the other bands, so no split-off energy is given."]}, "run_times": {"this_property": ["r²SCAN+SOC single point with band energies (20 atoms, 40 k-points, with a search for the band edges over many further k-points): 24 s on 16 vCPUs (Intel Xeon)."]}}